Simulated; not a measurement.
{"formula": "La4SnTe2S", "space_group": "Imma", "property": "band gap", "method": {"name": "HSE06, without phonons or spin–orbit coupling, but for the values that name the coupling", "program": "dft", "known_error": "In our tests HSE06 closed several narrow gaps, of up to 0.3 eV, and an optical one of 0.75 eV. A zero can also be false where the real crystal has a lower symmetry."}, "notes": ["The calculation keeps the crystal's symmetry, so it could miss a gap that needs orbitals or charges to order, or atoms to pair."], "structure": {"cell": {"a": 8.943, "b": 9.051, "c": 12.716}, "sites": [["La", "8h", 0, 0.0202, 0.7536], ["La", "8i", 0.2443, 0.25, 0.9905], ["Sn", "4a", 0, 0, 0], ["Te", "4b", 0, 0, 0.5], ["Te", "4c", 0.25, 0.25, 0.25], ["S", "4d", 0.25, 0.25, 0.75]], "relaxed_in": "r²SCAN+rVV10", "starting_structure": "a calculated one from the Alexandria database"}, "values": {"band_gap_eV": 0.0, "band_gap_with_spin_orbit_eV": 0.0}, "ground_state": {"method": "r²SCAN+rVV10", "program": "dft", "energy_above_hull_meV_per_atom": 49, "band_gap_eV": 0.0, "band_gap_with_spin_orbit_eV": 0.0, "magnetic_order": "none"}, "notes_on_the_results": {"notes": ["When HSE06 is made self-consistent with spin–orbit coupling, there is still no gap."]}, "run_times": {"this_property": ["HSE06 single point with band energies (16 atoms, 3×3×3 k-mesh, bands at 12 k-points): 49 s on 16 vCPUs (AMD EPYC).", "r²SCAN+SOC single point with band energies (16 atoms, 72 k-points, with a search for the band edges over many further k-points): 3.4 min on 16 vCPUs (AMD EPYC).", "HSE06+SOC single point with band energies (16 atoms, 3×3×3 k-mesh, bands at 5 k-points): 6.8 min on 16 vCPUs (AMD EPYC).", "r²SCAN single point (16 atoms, 3×3×3 k-mesh): 17 s on 4 vCPUs (Intel Xeon).", "r²SCAN single point (16 atoms, 192 k-points): 17 s on 16 vCPUs (AMD EPYC).", "r²SCAN single point with band energies (16 atoms, 108 k-points, bands at 98 k-points): 42 s on 16 vCPUs (AMD EPYC).", "Together these used 3.2 vCPU-hours."]}}